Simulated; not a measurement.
{"material": "amorphous Si₅₈Al₂₄Zr₁₈ oxynitride with 43% N", "family": "silicate glasses and oxynitrides", "design": {"base": "Si", "second": "Zr", "second_percent": 18, "third": "Al", "third_percent": 24, "fourth": null, "fourth_percent": 0, "nitrogen": 43}, "nominal_atomic_percent": {"Al": 9.42, "N": 26.12, "O": 34.62, "Si": 22.77, "Zr": 7.07}, "method": "One cell of this glass, which learned potentials quenched from the melt and DFT then relaxed. One cell's values scatter about the glass's. Springs kept the hot anions from pairing. So fast a quench leaves more disorder than a real glass has, and the composition may really crystallise or unmix. VASP then calculated the cells in r²SCAN+rVV10 at one k-point, without spin. A cell counts as relaxed if no force is over 0.15 eV/Å. A learned potential proposes how the ions follow a strain or a field, and directions in which it slides are pinned. That can leave one cell's modulus a fifth too high. The moduli are Voigt's averages, an upper bound. Neighbours are counted within 1.32 times the cation's usual distance to its three nearest anions, and their means are over the cations. The mean bond length averages each kind of bond's median. The formation energy is from the elements' crystals and molecules, whose runs had their own cutoff and k-meshes, with no correction. The electrons' responses are plain r²SCAN's. The spectrum is of independent electrons on a finer mesh, with the empty bands raised by HSE06's shift. Tauc's line is fitted where α is 30,000 to 200,000 per cm, and no gap is given where it ends well below the cells' lowest transitions. The index is at 633 nm, from ε∞ in a finite field, with that spectrum's dispersion.", "check_against_measurements": {"summary": "Against measurements on dense films and bulk glasses of oxides and oxynitrides, this method's mean error, and its root-mean-square error in a change, were: density 1% low and 5% (45 cases); Young's modulus 18% low and 21% (29 cases); index 1% high and 3% (34 cases); dielectric constant κ 3% low and 37% (76 cases); Tauc gap 13% low and 23% (31 cases, and 1 with no value). Over amorphous materials of all sorts, they were 1% high and 2% for 50 bond lengths, and 1% high and 13% for 53 coordination numbers. No formation energy or thermal conductivity was compared.", "properties": {"density": {"bar": "met", "least_change_taken_as_resolved": "12%"}, "Young's modulus": {"bar": "missed, with an error in a change of 21% (23% among films), against a bar of 11% and 64% for predicting no change", "least_change_taken_as_resolved": "26%"}, "refractive index": {"bar": "missed, with an error in a change of 4.1% among films, against a bar of 3.5% and 19% for predicting no change", "least_change_taken_as_resolved": "7%"}, "dielectric constant κ": {"bar": "missed, with an error in a change of 37% (45% among films), against a bar of 15% and 90% for predicting no change", "least_change_taken_as_resolved": "57%"}, "Tauc gap": {"bar": "missed, with an error in a change of 23%, against a bar of 9% and 39% for predicting no change", "least_change_taken_as_resolved": "26%"}, "mean bond length": {"bar": "missed, with an error in a change of 2.7% among films, against a bar of 2% and 22% for predicting no change", "least_change_taken_as_resolved": "4%"}, "mean coordination number": {"bar": "missed, with an error in a change of 13% (15% among films), against a bar of 10% and 69% for predicting no change", "least_change_taken_as_resolved": "17%"}}}, "atoms_in_the_cell": {"Al": 9, "N": 27, "O": 35, "Si": 24, "Zr": 7}, "density_g_per_cm3": 3.335, "youngs_modulus_gpa": 164.668, "mean_coordination": 4.425, "mean_bond_length_angstrom": 1.851, "formation_energy_ev_per_atom": -2.238, "static_dielectric_constant": 9.014, "refractive_index": 1.912, "tauc_gap_ev": 3.636, "bulk_modulus_gpa": 113.733, "shear_modulus_gpa": 65.412, "electronic_dielectric_constant": 3.533, "hse06_gap_between_levels_at_gamma_ev": 2.808, "failures": [], "structure_from_the_learned_potential": {"cubic_cell_side_angstrom": 10.758, "positions_angstrom": {"Al": [[4.438, 10.268, 3.189], [7.331, 8.11, 8.814], [7.459, 10.619, 3.955], [6.094, 4.804, 6.094], [6.699, 8.786, 1.66], [2.122, 8.201, 4.386], [2.084, 2.548, 0.646], [2.697, 5.536, 3.214], [0.646, 1.835, 3.268]], "N": [[6.953, 9.679, 5.434], [2.607, 8.874, 0.39], [1.891, 2.168, 4.627], [3.052, 6.401, 1.615], [2.373, 6.606, 7.409], [3.804, 5.22, 9.767], [1.136, 8.838, 8.698], [1.582, 2.416, 7.03], [4.88, 5.767, 7.07], [0.044, 9.106, 0.551], [5.035, 8.577, 0.911], [3.185, 8.93, 3.049], [4.158, 8.031, 9.016], [5.852, 1.061, 6.833], [5.39, 3.192, 5.233], [6.391, 6.604, 9.441], [4.102, 0.119, 10.007], [10.042, 2.586, 8.449], [1.568, 9.167, 5.856], [10.635, 4.235, 5.504], [2.956, 6.585, 4.711], [3.935, 2.634, 0.318], [1.344, 6.587, 10.109], [7.828, 9.806, 0.553], [9.614, 8.883, 5.486], [1.173, 1.329, 1.635], [3.031, 0.346, 7.383]], "O": [[3.686, 0.48, 1.941], [0.903, 4.461, 8.535], [2.839, 4.25, 5.949], [0.931, 5.196, 3.223], [6.446, 3.39, 2.605], [8.241, 0.797, 7.491], [7.534, 3.627, 6.432], [8.11, 7.864, 7.257], [6.257, 5.322, 4.227], [6.02, 0.993, 1.135], [6.163, 9.944, 2.945], [7.784, 6.992, 5.016], [10.572, 0.067, 7.415], [7.537, 1.526, 4.557], [10.084, 3.118, 3.058], [0.595, 8.733, 3.332], [4.063, 2.58, 8.462], [9.561, 0.257, 9.793], [7.219, 7.233, 2.406], [6.073, 3.882, 9.655], [1.829, 1.888, 9.584], [6.918, 1.214, 9.591], [9.043, 8.48, 9.356], [7.912, 4.829, 0.49], [6.541, 9.658, 8.495], [4.594, 9.026, 6.397], [8.843, 9.923, 3.161], [8.84, 5.228, 3.387], [4.523, 0.341, 4.787], [8.411, 1.781, 0.969], [8.268, 4.963, 8.695], [0.094, 0.335, 4.179], [3.899, 4.227, 3.187], [1.723, 4.227, 0.576], [10.47, 6.398, 7.729]], "Si": [[3.278, 1.107, 8.869], [2.502, 5.602, 0.19], [0.952, 2.82, 8.512], [3.285, 5.871, 6.214], [1.192, 6.126, 8.466], [7.385, 0.692, 0.322], [6.81, 0.44, 8.182], [4.157, 9.109, 10.29], [9.596, 0.97, 8.354], [4.476, 3.635, 9.804], [8.001, 8.433, 5.75], [6.767, 2.242, 5.773], [1.388, 3.427, 5.679], [10.374, 4.572, 3.849], [4.494, 1.089, 0.671], [7.532, 6.282, 3.624], [5.454, 10.256, 5.924], [3.568, 8.002, 1.642], [5.369, 3.947, 3.657], [9.357, 9.557, 10.572], [4.759, 6.443, 8.805], [10.136, 9.561, 4.05], [7.136, 5.127, 9.834], [1.193, 8.305, 10.294]], "Zr": [[8.257, 3.473, 1.864], [1.511, 10.066, 1.805], [2.874, 8.757, 7.456], [10.314, 8.512, 7.459], [9.571, 4.404, 7.447], [1.21, 0.4, 6.031], [3.74, 2.089, 6.197]]}}, "structure_relaxed_by_dft": {"cubic_cell_side_angstrom": 10.748, "positions_angstrom": {"Al": [[4.439, 10.271, 3.189], [7.322, 8.11, 8.821], [7.469, 10.611, 3.95], [6.105, 4.817, 6.085], [6.69, 8.787, 1.667], [2.113, 8.178, 4.38], [2.093, 2.55, 0.643], [2.689, 5.519, 3.207], [0.636, 1.822, 3.246]], "N": [[6.958, 9.681, 5.438], [2.601, 8.876, 0.4], [1.861, 2.154, 4.613], [3.041, 6.405, 1.623], [2.384, 6.595, 7.401], [3.792, 5.224, 9.757], [1.136, 8.842, 8.696], [1.583, 2.401, 7.019], [4.878, 5.764, 7.056], [0.051, 9.125, 0.557], [5.025, 8.577, 0.925], [3.177, 8.942, 3.064], [4.157, 8.043, 9.004], [5.835, 1.067, 6.824], [5.403, 3.184, 5.225], [6.379, 6.611, 9.431], [4.104, 0.125, 10.004], [10.05, 2.597, 8.475], [1.551, 9.153, 5.848], [10.615, 4.225, 5.513], [2.95, 6.569, 4.698], [3.943, 2.644, 0.313], [1.343, 6.59, 10.105], [7.817, 9.804, 0.558], [9.607, 8.828, 5.476], [1.161, 1.328, 1.609], [3.04, 0.343, 7.368]], "O": [[3.678, 0.497, 1.946], [0.929, 4.457, 8.519], [2.84, 4.239, 5.942], [0.93, 5.156, 3.226], [6.438, 3.357, 2.596], [8.214, 0.885, 7.47], [7.536, 3.638, 6.428], [8.104, 7.866, 7.265], [6.23, 5.314, 4.199], [6.016, 0.993, 1.143], [6.16, 9.941, 2.953], [7.741, 6.948, 5.051], [10.533, 0.076, 7.376], [7.559, 1.527, 4.559], [10.058, 3.091, 3.083], [0.588, 8.612, 3.315], [4.059, 2.582, 8.449], [9.518, 0.245, 9.755], [7.222, 7.248, 2.422], [6.066, 3.889, 9.627], [1.844, 1.883, 9.575], [6.9, 1.23, 9.588], [9.039, 8.451, 9.371], [7.876, 4.849, 0.514], [6.557, 9.664, 8.47], [4.577, 9.002, 6.349], [8.848, 9.895, 3.171], [8.827, 5.222, 3.395], [4.518, 0.361, 4.785], [8.418, 1.783, 0.958], [8.273, 4.969, 8.708], [0.192, 0.239, 4.082], [3.885, 4.205, 3.183], [1.73, 4.226, 0.58], [10.471, 6.402, 7.733]], "Si": [[3.279, 1.097, 8.86], [2.502, 5.609, 0.195], [0.969, 2.814, 8.5], [3.289, 5.867, 6.2], [1.207, 6.122, 8.462], [7.377, 0.696, 0.321], [6.796, 0.465, 8.172], [4.153, 9.105, 10.292], [9.581, 0.995, 8.334], [4.47, 3.643, 9.786], [7.983, 8.412, 5.749], [6.782, 2.238, 5.777], [1.382, 3.42, 5.672], [10.352, 4.553, 3.86], [4.492, 1.1, 0.673], [7.518, 6.276, 3.628], [5.45, 10.248, 5.921], [3.557, 8.009, 1.655], [5.361, 3.924, 3.645], [9.343, 9.551, 10.57], [4.746, 6.445, 8.785], [10.146, 9.481, 4.037], [7.122, 5.136, 9.831], [1.191, 8.307, 10.296]], "Zr": [[8.253, 3.47, 1.858], [1.492, 10.071, 1.836], [2.87, 8.76, 7.437], [10.285, 8.506, 7.47], [9.58, 4.413, 7.462], [1.208, 0.404, 6.007], [3.748, 2.106, 6.195]]}}, "run_times": ["melt and quench on the learned potential PET-MAD-S 1.6 (with VASP's single points, to correct its pressure), 6 runs (97 to 102 atoms): 12,302 to 13,001 s each on 4 vCPUs (AMD EPYC).", "r²SCAN+rVV10 relaxation in VASP, 6 runs (97 to 102 atoms): 250 to 347 s each on 16 vCPUs (AMD EPYC, Intel Xeon).", "r²SCAN response to a field in VASP, 4 runs (97 to 102 atoms): 670 to 1,845 s each on 16 vCPUs (AMD EPYC, Intel Xeon).", "r²SCAN+rVV10 force constants in VASP, 4 runs (97 to 102 atoms): 378 to 733 s each on 16 vCPUs (AMD EPYC).", "r²SCAN+rVV10 elastic constants in VASP, 6 runs (97 to 102 atoms): 517 to 846 s each on 16 vCPUs (AMD EPYC, Intel Xeon).", "HSE06 levels in VASP, 4 runs (97 to 102 atoms): 104 to 169 s each on 16 vCPUs (AMD EPYC, Intel Xeon).", "r²SCAN optical spectrum in VASP, 4 runs (97 to 102 atoms): 425 to 756 s each on 16 vCPUs (AMD EPYC, Intel Xeon)."]}